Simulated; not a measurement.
{"formula": "CsIn4Cl5", "space_group": "C2/m", "property": "orbital make-up of the electronic states", "method": {"name": "r²SCAN+rVV10, with Löwdin's projections of the states", "program": "our DFT code", "known_error": "In our tests on 61 crystals, our DFT code and VASP agreed within 0.05 eV on a centre and 1 point on a share nine times in ten, but another choice of orbitals often changes a share by 10 to 60% of itself, and typically moves a centre by 0.1 eV, or by 0.3 for an early metal's d and 0.7 for a metal's p."}, "notes": ["Our DFT code projects the states on free atoms' orbitals, made orthogonal by Löwdin's method, and our own script averages over energy, so counts and shares are approximate.", "A shell's centre is the mean energy of the middle 80% of its filled states, over all its element's atoms, and its marks are the means around their 10% and 90% points. Its count includes its share of the bonds, so a formally empty shell has one too.", "Energies are from the valence-band top, and states are counted down to −17 eV. A shell may have gaps between its marks, so its centre is a mean and needn't be a level. Weight in a distant band can pull a mark far out, and the centre too.", "The shares of the highest filled and the lowest empty state are means over any states that are degenerate with them. Those within 0.3 eV can differ, since a flatter band nearby can outweigh that state.", "The rest of the states lies in shells that aren't named, such as most elements' outer s, or in no orbital, as between the atoms. Most metals' empty p shells aren't projected on, so their neighbours' counts and shares take in part of that weight.", "The empty d shell of Cs isn't projected on, so the other atoms' shares take in part of that weight.", "These states are calculated without spin–orbit coupling, which would split Cs 5p and In 5p.", "The remaining notes are on the crystal's structure and ground state.", "The gap of a halide in r²SCAN+rVV10 is typically 25 to 35% too narrow, by our tests."], "values": {"filled_shells": {"Cs 5p": {"electrons_per_atom": 6.0, "centre_eV": -8.25, "lower_mark_eV": -8.4, "upper_mark_eV": -8.0}, "In 5s": {"electrons_per_atom": 1.9, "centre_eV": -2.62, "lower_mark_eV": -4.9, "upper_mark_eV": -0.4}, "In 5p": {"electrons_per_atom": 0.8, "centre_eV": null, "lower_mark_eV": null, "upper_mark_eV": -2.0}, "Cl 3p": {"electrons_per_atom": 5.5, "centre_eV": -3.13, "lower_mark_eV": -4.6, "upper_mark_eV": -1.6}}, "shares_within_0.3_eV_of_the_valence_band_top_percent": {"In 5s": 52, "Cl 3p": 45, "In 5p": 2, "the rest": 2}, "shares_within_0.3_eV_of_the_conduction_band_bottom_percent": {"In 5p": 79, "Cl 3p": 4, "In 5s": 2, "the rest": 15}, "shares_of_the_highest_filled_state_percent": {"In 5s": 52, "Cl 3p": 46, "the rest": 1}, "shares_of_the_lowest_empty_state_percent": {"In 5p": 84, "Cl 3p": 1, "In 5s": 1, "the rest": 14}}, "structure": {"cell": {"a": 15.002, "b": 4.653, "c": 10.791, "beta": 117.89}, "sites": [["Cs", "2a", 0, 0, 0], ["In", "4i", 0.199, 0, 0.7907], ["In", "4i", 0.4001, 0, 0.5953], ["Cl", "2c", 0, 0, 0.5], ["Cl", "4i", 0.2099, 0, 0.3313], ["Cl", "4i", 0.376, 0, 0.0936]], "relaxed_in": "r²SCAN+rVV10", "starting_structure": "a calculated one from the Alexandria database"}, "ground_state": {"method": "r²SCAN+rVV10", "program": "our DFT code", "energy_above_hull_meV_per_atom": 120, "magnetic_order": "none"}, "notes_on_the_results": {"notes": ["Part of In 5p lies far down, among the s bands, which pull its lower mark down to −15.3 eV, and can pull its centre too, which comes out at −5.19 eV, so neither is given as a value.", "The highest energy at which Cs 5p holds most of the states is −8.08 eV, and the next band begins 2.85 eV above that."]}, "run_times": {"this_property": ["Our DFT code, r²SCAN+rVV10 single point with density of states (10 atoms, 6×6×6 k-mesh, 13×13×13 k-mesh for the density of states): 1.8 min on 16 vCPUs (Intel Xeon)."]}}